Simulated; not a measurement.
{"material": "amorphous Si₂₃Ge₁₁Te₆₆", "nominal_atomic_percent": {"Ge": 11.0, "Si": 23.0, "Te": 66.0}, "how_its_cells_were_made": "A learned potential (a NEP) cooled 6 melts of about 100 atoms (starting temperature 1200 K) at 0.7 K/ps, under 0.3 GPa, and another, PET-MAD, annealed them. VASP, in r²SCAN+rVV10 without spin, then relaxed each glass's atoms and volume at 0 K. The melts were cooled under a load, which was chosen to bring six trial glasses near their measured densities. So fast a quench leaves more disorder than a real glass has, and the composition may really crystallise or unmix.", "cell": "Number 1 of 6. One cell's values scatter about the glass's.", "atoms_in_the_cell": {"Ge": 11, "Si": 23, "Te": 66}, "structure": {"method": "A learned potential's quench, last relaxed in r²SCAN+rVV10 by our DFT code.", "cubic_cell_side_angstrom": 15.359, "positions_angstrom": {"Ge": [[11.41, 7.82, 3.81], [0.33, 10.38, 9.31], [8.09, 8.43, 12.83], [13.73, 7.57, 12.72], [8.77, 1.06, 0.9], [2.01, 13.23, 0.73], [7.99, 2.2, 4.61], [2.73, 6.53, 8.21], [3.95, 14.63, 9.69], [1.74, 4.92, 0.28], [0.59, 10.44, 13.28]], "Si": [[12.93, 10.25, 5.61], [8.73, 2.76, 12.96], [9.03, 0.42, 12.68], [5.63, 14.45, 6.09], [8.96, 10.04, 1.63], [7.13, 8.97, 0.59], [9.84, 4.97, 4.28], [12.84, 13.93, 6.65], [3.78, 13.75, 3.48], [12.17, 9.2, 7.58], [6.63, 1.98, 10.46], [11.34, 11.52, 4.47], [2.64, 5.29, 4.23], [13.54, 4.67, 14.71], [10.07, 9.64, 9.99], [0.43, 4.35, 9.24], [3.8, 7.09, 1.66], [0.46, 1.34, 14.14], [6.58, 9.3, 9.5], [3.7, 8.79, 8.3], [13.91, 1.46, 7.7], [10.69, 13.11, 1.08], [1.3, 13.92, 11.4]], "Te": [[15.31, 14.79, 0.4], [0.18, 6.18, 7.35], [9.86, 4.31, 11.3], [15.06, 2.89, 2.25], [1.57, 13.83, 8.89], [8.43, 12.48, 2.01], [10.6, 9.05, 12.35], [10.99, 12.36, 14.04], [13.59, 5.2, 1.81], [2.53, 5.11, 10.41], [2.59, 2.64, 14.38], [2.76, 11.28, 14.5], [4.19, 4.64, 2.33], [12.65, 12.24, 2.46], [10.55, 2.57, 4.18], [8.14, 3.54, 9.16], [14.04, 8.1, 8.93], [9.61, 3.33, 15.25], [4.34, 9.77, 10.54], [6.73, 1.34, 2.51], [10.08, 7.86, 8.17], [12.18, 10.96, 9.42], [6.8, 10.45, 13.89], [7.48, 4.74, 5.12], [4.23, 14.52, 1.12], [0.82, 3.61, 4.69], [4.43, 1.81, 9.24], [11.69, 6.04, 5.65], [7.69, 15.04, 10.65], [1.7, 12.36, 3.18], [8.16, 11.25, 9.75], [13.43, 2.14, 14.64], [3.34, 6.96, 14.61], [14.53, 12.04, 6.31], [1.94, 10.0, 7.08], [1.23, 8.76, 11.38], [7.43, 7.2, 10.61], [10.98, 0.09, 1.89], [11.37, 14.87, 12.8], [0.34, 0.87, 11.66], [14.42, 9.12, 14.86], [3.61, 0.29, 5.2], [12.52, 3.53, 8.07], [5.4, 8.88, 2.41], [5.94, 8.58, 7.16], [7.72, 6.8, 14.81], [6.24, 3.03, 12.73], [13.88, 8.73, 3.83], [13.65, 4.23, 10.57], [13.84, 0.5, 5.36], [5.7, 12.47, 4.51], [12.94, 14.84, 8.99], [3.73, 13.62, 12.13], [0.07, 5.4, 13.21], [11.63, 5.95, 13.8], [3.95, 5.06, 6.4], [7.65, 14.86, 14.55], [0.95, 2.15, 8.14], [9.99, 6.43, 2.15], [10.47, 13.28, 6.01], [7.6, 0.59, 6.63], [10.99, 9.51, 0.4], [14.77, 12.53, 12.3], [9.52, 9.71, 4.22], [2.0, 7.59, 3.42], [5.45, 13.11, 8.21]]}}, "density": {"method": "The volume that VASP's r²SCAN+rVV10 gave after the learned potential's quench.", "known_error": "It was about 4% under the measured density in 32 chalcogenide glasses and films.", "g_per_cm3": 4.52}, "thermal_conductivity": {"method": "Calculated by the harmonic theory of Allen and Feldman, in r²SCAN+rVV10 without spin, by our plane-wave PAW DFT code. That relaxed the cell's atoms again at its volume, to 0.003 eV/Å, and found its force constants by perturbation theory, at 300 eV and Γ. They were interpolated to 4×4×4 wavevectors, with the long-ranged forces of the Born charges. A mode's diffusivity sums its couplings to the others by the heat flux, and we gave that sum's delta function a Gaussian's standard deviation of 0.32 meV, which is four spacings of the lower half of the modes. The modes have Bose–Einstein statistics, and the structure is frozen at every temperature. Anharmonicity, the long free paths of sound waves, any electrons' heat and a film's interfaces are left out.", "known_error": "It usually reads low, and it failed its check on changes. For about 35 chalcogenide glasses and films at room temperature, it gave a median of about 0.75 of the measured value, and 0.6 to 1.15 for eight in ten. Most bulk selenides read about 0.7, as did Ge₂Sb₂Te₅, the best-measured film, while one laboratory's films and two Te-rich glasses mostly read high. It followed the changes among bulk Ge–Ga–Se glasses, but among like tellurides it did worse than assuming none. Other temperatures are unchecked, and many such glasses soften or crystallise below 600 K.", "at_300_k_w_per_m_k": 0.115, "along_x_y_and_z_at_300_k_w_per_m_k": [0.105, 0.114, 0.125], "by_temperature_w_per_m_k": {"100 K": 0.106, "150 K": 0.111, "200 K": 0.113, "250 K": 0.114, "300 K": 0.115, "400 K": 0.116, "500 K": 0.116, "600 K": 0.116}}, "dielectric_response": {"method": "Perturbation theory in r²SCAN+rVV10 by our DFT code, on one shifted k-point, with the ions' part from the harmonic modes at Γ. One soft mode can dominate that part in a cell.", "known_error": "These weren't checked against measurements, and defect levels in a quenched cell's gap can inflate them. In 99 chalcogenide cells the electronic constant was a median 6% above that of a method in VASP, and the static one 9%. In this cell, the program warned that the k-points may be too few for this response.", "electronic_dielectric_constant": 9.22, "static_dielectric_constant": 14.7, "mean_born_charges_e": {"Ge": 2.05, "Si": 1.79, "Te": -0.97}}, "run_times": ["r²SCAN+rVV10 relaxation, perturbation theory with a field and Allen–Feldman sums in our DFT code (100 atoms): 3,000 s on 16 vCPUs (AMD EPYC)."]}